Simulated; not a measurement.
{"formula": "Y2Ni2O7", "space_group": "Fd-3m", "property": "orbital make-up of the electronic states", "method": {"name": "r²SCAN+U (U = 2.4 eV on Ni), with Löwdin's projections of the states", "program": "our DFT code", "known_error": "In our tests on eleven compounds of Cr to Ni, VASP's U, which acts on other orbitals than our DFT code's, gave the d states 1 to 9 points more of the valence edge, in one made the lowest empty state another band's, and moved the d states' centre up by up to 0.4 eV and the anion's p down by up to 0.6 in the five where those were compared, while another choice of orbitals often changes a share by 10 to 60% of itself."}, "notes": ["Our DFT code projects the states on free atoms' orbitals, made orthogonal by Löwdin's method, and our own script averages over energy, so counts and shares are approximate.", "A shell's centre is the mean energy of the middle 80% of its filled states, over all its element's atoms, and its marks are the means around their 10% and 90% points. Its count includes its share of the bonds, so a formally empty shell has one too.", "What a shell has below the lowest energy that is counted, as in the 2s bands of N, O and F, is left out, so its count can be short.", "Energies are from the valence-band top, and states are counted down to −12 eV. A shell may have gaps between its marks, so its centre is a mean and needn't be a level. Weight in a distant band can pull a mark far out, and the centre too.", "The U lowers the filled states of the shell that it acts on and raises the empty ones, so these figures depend on its size.", "The shares of the highest filled and the lowest empty state are means over any states that are degenerate with them. Those within 0.3 eV can differ, since a flatter band nearby can outweigh that state.", "The rest of the states lies in shells that aren't named, such as most elements' outer s, or in no orbital, as between the atoms. Most metals' empty p shells aren't projected on, so their neighbours' counts and shares take in part of that weight.", "The d shell of Y is wide enough to take in part of the neighbours' states, so its weight in the filled states can be too high.", "The remaining notes are on the crystal's structure and ground state.", "In a compound of low-spin Fe, Co or Ni without moments, the gap in r²SCAN+U can be too wide as well as too narrow."], "structure": {"origin_choice": 2, "cell": {"a": 9.81}, "sites": [["Y", "16c", 0, 0, 0], ["Ni", "16d", 0.5, 0.5, 0.5], ["O", "8a", 0.125, 0.125, 0.125], ["O", "48f", 0.4217, 0.125, 0.125]], "relaxed_in": "r²SCAN+U (U = 2.4 eV on Ni)", "starting_structure": "a calculated one from the Alexandria database"}, "values": {"filled_shells": {"Y 4d": {"electrons_per_atom": 1.1, "centre_eV": -2.87, "lower_mark_eV": -4.8, "upper_mark_eV": -0.8}, "Ni 3d": {"electrons_per_atom": 8.0, "centre_eV": -3.43, "lower_mark_eV": -5.1, "upper_mark_eV": -1.2}, "O 2p": {"electrons_per_atom": 4.9, "centre_eV": -2.36, "lower_mark_eV": -5.0, "upper_mark_eV": -0.5}}, "shares_within_0.3_eV_of_the_valence_band_top_percent": {"O 2p": 91, "Ni 3d": 6, "Y 4d": 2, "the rest": 1}, "shares_within_0.3_eV_of_the_conduction_band_bottom_percent": {"Ni 3d": 54, "O 2p": 34, "Y 4d": 6, "the rest": 6}, "shares_of_the_highest_filled_state_percent": {"O 2p": 95, "Ni 3d": 2, "Y 4d": 2, "the rest": 1}, "shares_of_the_lowest_empty_state_percent": {"Ni 3d": 58, "O 2p": 27, "Y 4d": 9, "the rest": 6}}, "ground_state": {"method": "r²SCAN+U", "program": "our DFT code", "energy_above_hull_meV_per_atom": 66, "magnetic_order": "none"}, "run_times": {"this_property": ["Our DFT code, r²SCAN+U single point with density of states (22 atoms, 5×5×5 k-mesh, 10×10×10 k-mesh for the density of states): 12 s on 16 vCPUs (AMD EPYC)."]}}